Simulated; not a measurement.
{"formula": "BaAl4S7", "space_group": "Pmn2_1", "property": "point defect", "of": {"defect": "Si on Al's site", "site": ["Al", "4b", 0.1194, 0.6711, 0.4009]}, "method": {"name": "HSE06 supercell at one k-point, with the atoms held where r²SCAN left them after a search in PBEsol, and corrected for its size", "program": "VASP 6.6.1, with our DFT code for the band gap and the permittivities, and pydefect 0.10.1 for the correction", "known_error": "Twenty donors' levels were 0.13 eV from measured ones on average, but the eight deeper than 0.1 eV were 0.3 off and the worst 1.2."}, "notes": ["Charges from +1 to −1 were calculated, in a supercell of 96 atoms whose images lie 12.5 Å apart. There, at one mean-value k-point, away from Γ, VASP relaxed twelve defect structures with PBEsol, and then, with r²SCAN, the best at each charge that the defect held. A relaxation stops, often at its first step in the second functional, once it is predicted to gain under 4 meV more in the first or 8 meV in the second, and that gain is counted. One that runs out of steps may have up to 50 meV left. The size correction (after Kumagai and Oba) uses a static permittivity of 11.4 to 14.5 by axis. Of two sites it is on the one that is lowest at a charge of +1, by 0.23 eV in PBEsol. Its other charges were started only there, and on another site its levels may differ.", "Only the nearest neighbours are listed, so longer bonds may be left out.", "The remaining notes are on the crystal's structure and ground state.", "The gap in r²SCAN is typically 20 to 30% too narrow, by our tests."], "caution": "Some of these results are doubtful; see the notes after them.", "values": {"host_band_gap_eV": 4.15, "stable_charges": [1, -1], "transition_levels": [{"charges": "+1/-1", "above_valence_band_eV": 3.16, "below_conduction_band_eV": 0.99}]}, "structure": {"cell": {"a": 14.908, "b": 6.253, "c": 5.924}, "sites": [["Ba", "2a", 0, 0.1566, 0], ["Al", "4b", 0.1194, 0.6711, 0.4009], ["Al", "4b", 0.2479, 0.1848, 0.4179], ["S", "2a", 0, 0.856, 0.5152], ["S", "4b", 0.1168, 0.3283, 0.5058], ["S", "4b", 0.1193, 0.6939, 0.0232], ["S", "4b", 0.2511, 0.1672, 0.0286]], "relaxed_in": "r²SCAN", "starting_structure": "a measured one from the Crystallography Open Database"}, "ground_state": {"method": "r²SCAN", "program": "our DFT code", "energy_above_hull_meV_per_atom": 0, "magnetic_order": "none"}, "notes_on_the_results": {"notes": ["VASP then ran HSE06 on four of the defect's structures and on the perfect cell, with the atoms held. Those are the states that were stable in r²SCAN or might become so, and the hybrid hasn't tested any other charge. The valence-band top is the perfect cell's highest level, moved by r²SCAN's step from its k-point to the true top, and the gap of 4.2 eV is HSE06's by our DFT code.", "As the Fermi level rises through the gap, the defect's charge goes from +1 to −1. (+1/−1) lies 3.16 eV above the valence-band top and 0.99 eV below the conduction-band bottom. It takes more than one electron at once (negative U), and there the charge 0 lies 0.28 eV higher.", "Counting from the valence-band top, the study from r²SCAN's energies, in the same gap, has (+1/0) at 2.97 eV; (0/−1) unsettled at 3.42 eV. That study's energy at a charge of 0 isn't plain r²SCAN's, whose self-interaction tends to spread a carrier. The trapped electron's energy is taken from its orbital, as calculated in the same structure without that carrier.", "At a charge of +1, it has 4 S at 2.11 to 2.18 Å, where Al had 4 S at 2.23 to 2.31 Å. At a charge of −1, it has 3 S at 2.26 to 2.34 Å, where Al had 4 S at 2.23 to 2.31 Å (of which 1 S is now 3.03 Å away), and lies 0.3 Å off the site, and one S atom has moved 0.9 Å away from the defect's site.", "With self-interaction taken out, the study in r²SCAN traps an electron 1.18 eV from the conduction-band bottom, at a charge of 0. Methods can differ by half an eV or more on such a carrier, even on one structure.", "HSE06 often makes so wide a gap too narrow, by a few tenths of an eV or, in the widest, by over 2 eV, so levels may lie further from one edge or both than is given, and one just inside the true gap may be missed."]}, "run_times": {"this_property": ["Our DFT code, r²SCAN single point (24 atoms, 18 k-points): 18 s on 4 vCPUs (AMD EPYC).", "Our DFT code, HSE06 single point with band energies (24 atoms, 12 k-points, bands at 3 k-points): 92 s on 16 vCPUs (AMD EPYC).", "Our DFT code, r²SCAN single point with band energies (24 atoms, 36 k-points, bands at 4 k-points): 26 s on 4 vCPUs (AMD EPYC).", "Our DFT code, r²SCAN DFPT Γ-point phonons, permittivity and Born charges with their ground state (24 atoms, 18 k-points, further k-points of its own for the field's response): 72 s on 16 vCPUs (AMD EPYC).", "Our DFT code, r²SCAN DFPT Γ-point phonons with their ground state (24 atoms, 72 k-points): 2.1 min on 16 vCPUs (AMD EPYC).", "pydefect, finite-size charge corrections, 19 runs: 2 to 5 s each on 4 vCPUs, summing to 65 s.", "Its runs, timed or not, include those on the perfect crystal, and the semilocal search for the defect's structures."]}}